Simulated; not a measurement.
{"formula": "YFeO3", "space_group": "Pnma", "property": "the optical frequencies, with the atoms that move in each", "method": {"name": "lattice dynamics at Γ, starting from the crystal as relaxed in r²SCAN0", "program": "our DFT code", "run_in": "r²SCAN0", "as_run": ["Our DFT code calculated the vibrations at Γ from displacements in r²SCAN0, for the relaxed crystal, in its magnetic order. The force constants come from a coarser k-mesh than usual, on which soft polar vibrations come out too soft."], "in_general": "The harmonic frequencies at the zone centre of the primitive cell are calculated in the ground state's own method and magnetic order, for a metal or an insulator. They leave out the longitudinal shift, anharmonicity and the rest of the zone, so they can't show that a crystal is stable. Against 15 or more crystals' measurements, r²SCAN's and HSE06's highest frequency was typically 2 or 3% off, more if soft. Our DFT code gives the force constants, or VASP the forces on displaced atoms, from which our own scripts take them. The scripts impose the crystal's symmetry and the acoustic sum rule, and find the modes."}, "notes": ["Our DFT code calculated the vibrations at Γ from displacements in r²SCAN0, for the relaxed crystal, in its magnetic order. The force constants come from a coarser k-mesh than usual, on which soft polar vibrations come out too soft."], "structure": {"cell": {"a": 5.561, "b": 7.579, "c": 5.26}, "sites": [["Y", "4c", 0.0677, 0.25, 0.4819], ["Fe", "4a", 0, 0, 0], ["O", "4c", 0.4602, 0.25, 0.6103], ["O", "8d", 0.1962, 0.557, 0.6936]], "relaxed_in": "r²SCAN0", "starting_structure": "a measured one from the Crystallography Open Database"}, "values": {"lowest_optical_vibration_at_Γ_in_cm⁻¹": 104, "highest_vibration_at_Γ_without_the_longitudinal_shift_in_cm⁻¹": 698}, "notes_on_the_results": {"notes": ["Optical vibrations at Γ in cm⁻¹, each with the element that has the largest share of its kinetic energy: 104 (66% Y), 133 (68% Y), 147 (65% Y), 152 (95% Y), 156 (95% Y), 164 (90% Y), 168 (54% O), 178 (53% Fe), 181 (66% Fe), 182 (74% Y), 184 (68% Y), 205 (46% Y), 214 (91% Fe), 221 (95% Y), 226 (57% Fe), 251 (51% O), 253 (60% O), 270 (68% Fe), 271 (81% O), 281 (74% O), 281 (75% Fe), 304 (63% Fe), 320 (95% O), 321 (72% O), 325 (78% Fe), 328 (82% Fe), 331 (55% Fe), 338 (90% O), 351 (99% O), 354 (88% O), 365 (84% O), 370 (42% O), 373 (97% O), 374 (92% O), 374 (80% O), 383 (61% Fe), 423 (80% O), 437 (96% O), 439 (100% O), 446 (100% O), 447 (99% O), 450 (82% O), 487 (100% O), 508 (95% O), 510 (99% O), 512 (100% O), 515 (97% O), 527 (97% O), 547 (98% O), 548 (97% O), 554 (98% O), 561 (100% O), 567 (82% O), 578 (97% O), 653 (96% O), 671 (100% O), 698 (100% O). In a polar crystal these are the transverse frequencies.", "Each element's frequency in cm⁻¹, if one of its atoms moved in every primitive cell, all in step, with the other atoms held, as a root mean square over sites and directions: Y 203, Fe 283 and O 448. The root mean square of all the frequencies at Γ, with the three acoustic ones as zero, is 380 cm⁻¹."]}, "run_times": {"this_calculation": ["Our DFT code, r²SCAN0 finite-difference Γ-point phonons with their ground state (20 atoms, 24 k-points, spin-polarised): 34 min on 32 vCPUs (Intel Xeon)."]}}